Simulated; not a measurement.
{"formula": "Ba7Pt2Au2In", "space_group": "I4/mmm", "property": "relaxed structure and formation energy", "method": {"name": "r²SCAN", "program": "our DFT code", "known_error": "On alloys and other crystals with few anions or none in our tests, it missed measured formation enthalpies by 0.05 eV per atom and volumes by 1.5% on average. Its competing phases and elements may have used any of our builds. Put on one zero, their energies agreed within 0.13 meV per atom in nine of ten, but about one magnetic run in fifty ended in another state."}, "notes": ["The values with spin–orbit coupling rest on a further run, with no atom moved and the spins started along c. All the others leave it out. In our tests on six compounds, our DFT code and VASP differed by 0.01 eV per atom on average in the coupling's effect on the formation energy.", "The hull is built from a list of measured and predicted phases of these elements, in the same method. Most of those were relaxed by a learned potential and then loosely by DFT, which in a few left the potential's cell as it was.", "In our tests the cohesive energies of 22 transition metals missed by 0.4 eV per atom on average, and a compound carries its elements' errors in proportion.", "The states at the Fermi level are averaged over about 0.1 eV.", "A label such as Ba1 counts that element's sites, in the structure's order.", "The formation energy is relative to bcc Ba, fcc Pt, fcc Au and tetragonal In.", "Our list of phases has no other structure of this formula, so none was compared.", "r²SCAN can give a metal moments that are too large, or that the real one lacks, and can choose the wrong order."], "structure": {"cell": {"a": 6.377, "c": 24.999}, "sites": [["Ba", "2a", 0, 0, 0], ["Ba", "4e", 0, 0, 0.2414], ["Ba", "8g", 0, 0.5, 0.1119], ["Pt", "4e", 0, 0, 0.1186], ["Au", "4d", 0, 0.5, 0.25], ["In", "2b", 0, 0, 0.5]], "relaxed_in": "r²SCAN", "before_relaxation": {"source": "a calculated one from the Alexandria database", "space_group": "Imm2", "cell": {"a": 6.443, "b": 25.302, "c": 6.467}, "sites": [["Ba", "2a", 0, 0, 0], ["Ba", "4d", 0, 0.1124, 0.4798], ["Ba", "4d", 0, 0.2417, 0.9781], ["Ba", "4d", 0, 0.3854, 0.4773], ["Pt", "4d", 0, 0.1191, 0.9775], ["Au", "4d", 0, 0.2488, 0.4784], ["In", "2b", 0, 0.5, 0.9084]]}}, "values": {"formation_energy_eV_per_atom": -0.634, "energy_above_hull_meV_per_atom": 87, "cohesive_energy_eV_per_atom": 3.54, "band_gap_eV": 0.0, "states_at_fermi_level_per_eV_per_atom": 0.72, "unenhanced_sommerfeld_coefficient_mJ_per_K2_per_mol_of_atoms": 1.69, "density_g_per_cm3": 6.08, "volume_Å3_per_atom": 42.36, "magnetic_order": "antiferromagnetic", "kind_of_order_is_decided_in_this_method": true, "net_moment_μB_per_formula_unit": 0.0, "formation_energy_with_spin_orbit_eV_per_atom": -0.604, "band_gap_with_spin_orbit_eV": 0.0, "states_at_fermi_level_with_spin_orbit_per_eV_per_atom": 0.7, "dimensions_of_bonding": 3, "is_polar": false, "nearest_neighbours_Å": {"Ba–Pt": 2.96, "Ba–Au": 3.2, "Ba–In": 4.24}, "neighbours": {"Ba1": "2 Pt at 2.96 Å (180° apart)", "Ba2": "1 Pt at 3.07 Å and 4 Au at 3.20 Å", "Ba3": "2 Pt at 3.19 Å, 1 Au at 3.45 Å, 2 Ba at 4.24 Å and 2 In at 4.24 Å", "Pt": "6 Ba (1 at 2.96, 1 at 3.07 and 4 at 3.19 Å) [octahedron, angles 87 to 93°]", "Au": "6 Ba (4 at 3.20 and 2 at 3.45 Å) [octahedron, angles 86 to 94°]", "In": "8 Ba at 4.24 Å"}, "lowest_mixture_of_other_formulas": [{"formula": "Ba2Pt", "space_group": "R-3m", "share_of_atoms": 0.5, "formation_energy_eV_per_atom": -0.723, "structure_is_from": "Alexandria"}, {"formula": "BaAu", "space_group": "Pnma", "share_of_atoms": 0.333, "formation_energy_eV_per_atom": -0.789, "structure_is_from": "the Materials Project"}, {"formula": "BaIn", "space_group": "Cmcm", "share_of_atoms": 0.167, "formation_energy_eV_per_atom": -0.579, "structure_is_from": "the Materials Project"}], "energy_above_that_mixture_meV_per_atom": 87}, "notes_on_the_results": {"notes": ["DFT reaches this structure both by itself and after a learned potential has taken the relaxation's first steps. No distortion of lower symmetry was looked for, except any that an order of spins or orbitals brings, so the crystal may be unstable against one.", "The crystal's relaxation began in space group Imm2 with 12 atoms in the primitive cell, and ended within 0.03 Å of the higher symmetry of space group I4/mmm."]}, "run_times": {"relaxation_and_ground_state": ["The learned potential PET-MAD, first guess at the structure, which DFT may not use (12 atoms): 15 s on 4 vCPUs (AMD EPYC).", "Our DFT code, r²SCAN single point, 5 runs (12 atoms): from 25 s (64 k-points, light settings) to 2.1 min (24 k-points, spin-polarised) on 4 vCPUs, summing to 6.3 min.", "Our DFT code, r²SCAN single point, 2 runs (24 atoms, spin-polarised, light settings): 25 s (32 k-points) and 47 s (36 k-points) on 16 vCPUs (AMD EPYC).", "Our DFT code, r²SCAN relaxation, 8 runs: from 30 s (12 atoms, 72 k-points, 7 steps) to 2.7 min (24 atoms, 98 k-points, spin-polarised, 3 steps) on 16 vCPUs, summing to 13 min.", "Our DFT code, r²SCAN single point (24 atoms, 32 k-points, spin-polarised, light settings): 88 s on 16 vCPUs (AMD EPYC).", "Our DFT code, r²SCAN single point (24 atoms, 98 k-points, spin-polarised): 19 min on 32 vCPUs (Intel Xeon).", "Our DFT code, r²SCAN relaxation, 2 runs (24 atoms, 36 k-points, spin-polarised): 27 min (2 steps) and 85 min (9 steps) on 16 vCPUs (AMD EPYC).", "Our DFT code, r²SCAN relaxation (24 atoms, 98 k-points, spin-polarised, 3 steps): 36 min on 32 vCPUs (Intel Xeon).", "Our DFT code, r²SCAN single point with band energies (24 atoms, 98 k-points, bands at 70 k-points, spin-polarised): 2.9 min on 16 vCPUs (AMD EPYC).", "Our DFT code, r²SCAN single point with density of states (24 atoms, 30 k-points, 240-point k-mesh for the density of states, spin-polarised): 90 s on 16 vCPUs (AMD EPYC).", "Our DFT code, r²SCAN+SOC single point with density of states (24 atoms, 30 k-points, 240-point k-mesh for the density of states): 4.3 min on 16 vCPUs (AMD EPYC).", "Together these used 66 vCPU-hours."]}}